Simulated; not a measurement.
{"series": "Core levels after adsorption of TiF4 on Ru(0001)", "what_changes": "how the surface is ended", "about": "These values are gathered from the members' own records, and the series may have further members that aren't given here. A pair of members is compared in the methods that have both. The methods disagree on it if two put it in opposite orders, each by more than any stated margin, and it's otherwise too close to tell if one is within that margin. Signs are counted likewise. A percentage is null where the mean size is within the margin. Agreement between methods doesn't show that they're right.", "quantities": [{"quantity": "Ti 2p3/2 binding energy from the Fermi level, in eV", "methods_and_checks": ["Plane-wave PAW DFT in VASP 6.6.1, as the difference of total energies with and without a core hole, corrected on a surface for the hole's periodic images. Each functional takes the same structure, which r²SCAN+rVV10 in our DFT code relaxed, mostly from a learned potential's proposal. Each element's binding energies are tied to one measured line, so the functionals' agreement on their size shows little, and it's their changes between members that test them. The runs have a frozen core, and on our test molecules r²SCAN's 2p shifts of Al, Si, P and S were on average 6 to 7% larger than all-electron PySCF's, by up to 0.6 eV, and some metals' were off by as large a share or more. A small shift whose initial- and final-state parts nearly cancel can be off by a larger one. A member with unlike atoms of an element gives the sort that its note names. Unless the quantity names an element, that atom can be of another element from one member to the next, as the one that binds comes first. Outside metals each face has its own zero, its vacuum level, so a change of binding energy between faces includes that of their potentials, and spectra wouldn't show it as it stands. Members can differ in their site and coverage, and their own records have the known errors."], "members": [{"member": "bare Ru(0001)", "note": "2p3/2 of Ti in TiF4, bonded to 4 F, and to Ru of the surface; its own record has a doubt; its sort is unchecked against measurements. The runs have no spin, and for such a Ti cases with and without spin compare poorly.", "RPBE": 455.71, "PBEsol": 455.69}, {"member": "Ru(0001), with a quarter layer of O in hcp hollows (2×2)", "note": "2p3/2 of Ti in TiF4, bonded to 4 F, and to O of the surface; its own record has a doubt; its sort is unchecked against measurements. The runs have no spin, and for such a Ti cases with and without spin compare poorly.", "RPBE": 456.44, "PBEsol": 456.38}]}, {"quantity": "shift from free TiF4's Ti bonded to 4 F, in eV", "methods_and_checks": ["Plane-wave PAW DFT in VASP 6.6.1, as the difference of total energies with and without a core hole, corrected on a surface for the hole's periodic images. Each functional takes the same structure, which r²SCAN+rVV10 in our DFT code relaxed, mostly from a learned potential's proposal. Each element's binding energies are tied to one measured line, so the functionals' agreement on their size shows little, and it's their changes between members that test them. The runs have a frozen core, and on our test molecules r²SCAN's 2p shifts of Al, Si, P and S were on average 6 to 7% larger than all-electron PySCF's, by up to 0.6 eV, and some metals' were off by as large a share or more. A small shift whose initial- and final-state parts nearly cancel can be off by a larger one. A member with unlike atoms of an element gives the sort that its note names. Unless the quantity names an element, that atom can be of another element from one member to the next, as the one that binds comes first. Outside metals each face has its own zero, its vacuum level, so a change of binding energy between faces includes that of their potentials, and spectra wouldn't show it as it stands. Members can differ in their site and coverage, and their own records have the known errors."], "members": [{"member": "bare Ru(0001)", "note": "2p3/2 of Ti in TiF4, bonded to 4 F, and to Ru of the surface; counted from free TiF4's Ti bonded to 4 F; its own record has a doubt; its sort is unchecked against measurements. The runs have no spin, and for such a Ti cases with and without spin compare poorly.", "RPBE": -6.34, "PBEsol": -6.08}, {"member": "Ru(0001), with a quarter layer of O in hcp hollows (2×2)", "note": "2p3/2 of Ti in TiF4, bonded to 4 F, and to O of the surface; counted from free TiF4's Ti bonded to 4 F; its own record has a doubt; its sort is unchecked against measurements. The runs have no spin, and for such a Ti cases with and without spin compare poorly.", "RPBE": -5.46, "PBEsol": -5.26}]}, {"quantity": "F 1s binding energy from the Fermi level, in eV", "methods_and_checks": ["Plane-wave PAW DFT in VASP 6.6.1, as the difference of total energies with and without a core hole, corrected on a surface for the hole's periodic images. Each functional takes the same structure, which r²SCAN+rVV10 in our DFT code relaxed, mostly from a learned potential's proposal. Each element's binding energies are tied to one measured line, so the functionals' agreement on their size shows little, and it's their changes between members that test them. The runs have a frozen core, and on our test molecules r²SCAN's 2p shifts of Al, Si, P and S were on average 6 to 7% larger than all-electron PySCF's, by up to 0.6 eV, and some metals' were off by as large a share or more. A small shift whose initial- and final-state parts nearly cancel can be off by a larger one. A member with unlike atoms of an element gives the sort that its note names. Unless the quantity names an element, that atom can be of another element from one member to the next, as the one that binds comes first. Outside metals each face has its own zero, its vacuum level, so a change of binding energy between faces includes that of their potentials, and spectra wouldn't show it as it stands. Members can differ in their site and coverage, and their own records have the known errors."], "members": [{"member": "bare Ru(0001)", "note": "1s of F in TiF4, bonded to Ti, and to Ru of the surface; the mean of 2 at 683.74 and 1 at 684.11 in r²SCAN; its sort is unchecked against measurements", "r²SCAN": 683.86, "RPBE": 683.8, "PBEsol": 683.89}, {"member": "Ru(0001), with a quarter layer of O in hcp hollows (2×2)", "note": "1s of F in TiF4, bonded to Ti, and to Ru of the surface; its sort is unchecked against measurements", "r²SCAN": 683.75, "RPBE": 683.67, "PBEsol": 683.78}], "agreement": {"margin": 0.1, "all methods": {"on_each_member's_sign": {"agree": 2, "disagree": 0}, "on_each_pair's_order": {"agree": 1, "disagree": 0}}, "RPBE against r²SCAN": {"on_each_member's_sign": {"agree": 2, "disagree": 0}, "on_each_pair's_order": {"agree": 1, "disagree": 0}, "mean_difference": -0.07, "mean_absolute_difference_as_percent_of_the_mean_size": 0.0, "mean_absolute_difference_in_changes_between_members_as_percent_of_their_mean_size": 18.2}, "PBEsol against r²SCAN": {"on_each_member's_sign": {"agree": 2, "disagree": 0}, "on_each_pair's_order": {"agree": 1, "disagree": 0}, "mean_difference": 0.03, "mean_absolute_difference_as_percent_of_the_mean_size": 0.0, "mean_absolute_difference_in_changes_between_members_as_percent_of_their_mean_size": 0.0}}}, {"quantity": "shift from free TiF4's F bonded to Ti, in eV", "methods_and_checks": ["Plane-wave PAW DFT in VASP 6.6.1, as the difference of total energies with and without a core hole, corrected on a surface for the hole's periodic images. Each functional takes the same structure, which r²SCAN+rVV10 in our DFT code relaxed, mostly from a learned potential's proposal. Each element's binding energies are tied to one measured line, so the functionals' agreement on their size shows little, and it's their changes between members that test them. The runs have a frozen core, and on our test molecules r²SCAN's 2p shifts of Al, Si, P and S were on average 6 to 7% larger than all-electron PySCF's, by up to 0.6 eV, and some metals' were off by as large a share or more. A small shift whose initial- and final-state parts nearly cancel can be off by a larger one. A member with unlike atoms of an element gives the sort that its note names. Unless the quantity names an element, that atom can be of another element from one member to the next, as the one that binds comes first. Outside metals each face has its own zero, its vacuum level, so a change of binding energy between faces includes that of their potentials, and spectra wouldn't show it as it stands. Members can differ in their site and coverage, and their own records have the known errors."], "members": [{"member": "bare Ru(0001)", "note": "1s of F in TiF4, bonded to Ti, and to Ru of the surface; the mean of 2 at -4.04 and 1 at -3.67 in r²SCAN; counted from free TiF4's F bonded to Ti; its sort is unchecked against measurements", "r²SCAN": -3.91, "RPBE": -3.95, "PBEsol": -3.75}, {"member": "Ru(0001), with a quarter layer of O in hcp hollows (2×2)", "note": "1s of F in TiF4, bonded to Ti, and to Ru of the surface; counted from free TiF4's F bonded to Ti; its sort is unchecked against measurements", "r²SCAN": -3.86, "RPBE": -3.93, "PBEsol": -3.73}], "agreement": {"margin": 0.1, "all methods": {"on_each_member's_sign": {"agree": 2, "disagree": 0}, "on_each_pair's_order": {"agree": 0, "disagree": 0, "too_close_to_tell": 1}}, "RPBE against r²SCAN": {"on_each_member's_sign": {"agree": 2, "disagree": 0}, "on_each_pair's_order": {"agree": 0, "disagree": 0, "too_close_to_tell": 1}, "mean_difference": -0.055, "mean_absolute_difference_as_percent_of_the_mean_size": 1.4, "mean_absolute_difference_in_changes_between_members_as_percent_of_their_mean_size": null}, "PBEsol against r²SCAN": {"on_each_member's_sign": {"agree": 2, "disagree": 0}, "on_each_pair's_order": {"agree": 0, "disagree": 0, "too_close_to_tell": 1}, "mean_difference": 0.145, "mean_absolute_difference_as_percent_of_the_mean_size": 3.7, "mean_absolute_difference_in_changes_between_members_as_percent_of_their_mean_size": null}}}, {"quantity": "shift from the substrate's own line, of a surface atom that the species has changed, in eV", "methods_and_checks": ["Plane-wave PAW DFT in VASP 6.6.1, as the difference of total energies with and without a core hole, corrected on a surface for the hole's periodic images. Each functional takes the same structure, which r²SCAN+rVV10 in our DFT code relaxed, mostly from a learned potential's proposal. Each element's binding energies are tied to one measured line, so the functionals' agreement on their size shows little, and it's their changes between members that test them. The runs have a frozen core, and on our test molecules r²SCAN's 2p shifts of Al, Si, P and S were on average 6 to 7% larger than all-electron PySCF's, by up to 0.6 eV, and some metals' were off by as large a share or more. A small shift whose initial- and final-state parts nearly cancel can be off by a larger one. A member with unlike atoms of an element gives the sort that its note names. Unless the quantity names an element, that atom can be of another element from one member to the next, as the one that binds comes first. Outside metals each face has its own zero, its vacuum level, so a change of binding energy between faces includes that of their potentials, and spectra wouldn't show it as it stands. Members can differ in their site and coverage, and their own records have the known errors."], "members": [{"member": "bare Ru(0001)", "note": "3d5/2 of surface Ru bonded to 9 Ru, and to F of the species; its sort is unchecked against measurements", "r²SCAN": -0.16, "RPBE": -0.16, "PBEsol": -0.13}, {"member": "Ru(0001), with a quarter layer of O in hcp hollows (2×2)", "note": "3d5/2 of surface Ru bonded to 9 Ru, and to F of the species; its sort is unchecked against measurements", "r²SCAN": -0.22, "RPBE": -0.21, "PBEsol": -0.18}], "agreement": {"margin": 0.1, "all methods": {"on_each_member's_sign": {"agree": 2, "disagree": 0}, "on_each_pair's_order": {"agree": 0, "disagree": 0, "too_close_to_tell": 1}}, "RPBE against r²SCAN": {"on_each_member's_sign": {"agree": 2, "disagree": 0}, "on_each_pair's_order": {"agree": 0, "disagree": 0, "too_close_to_tell": 1}, "mean_difference": 0.005, "mean_absolute_difference_as_percent_of_the_mean_size": 2.6, "mean_absolute_difference_in_changes_between_members_as_percent_of_their_mean_size": null}, "PBEsol against r²SCAN": {"on_each_member's_sign": {"agree": 2, "disagree": 0}, "on_each_pair's_order": {"agree": 0, "disagree": 0, "too_close_to_tell": 1}, "mean_difference": 0.035, "mean_absolute_difference_as_percent_of_the_mean_size": 18.4, "mean_absolute_difference_in_changes_between_members_as_percent_of_their_mean_size": null}}}]}